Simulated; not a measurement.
{"formula": "Sc4Rh3Pd", "space_group": "P4/mmm", "property": "optical response and colour of a metal", "method": {"name": "r²SCAN", "program": "dft", "known_error": "In our tests on 21 metals, its reflectance near 633 nm missed the measured one by 4 percentage points in the median, but by 19 to 28 in copper, TiN and AuAl₂, and in an earlier test by 38 in VN."}, "notes": ["The spectrum is that of independent particles, without local fields or spin–orbit coupling. The free electrons' damping isn't calculated, but taken as 0.1 eV. The transitions between bands are smeared by 0.1 eV, and their lifetimes, which would smooth peaks and dips, are left out.", "A reflectance is a flat surface's at normal incidence, and the colour is that of its mirror reflection in daylight. They and ε are means over polarisations. The film is free-standing and has that mean ε, and the sunlight is AM1.5G. The sphere is far smaller than the wavelength, and a value for a range is a mean over photon energy. The dip is the lowest clear local minimum from 390 to 750 nm, and its place is only rough.", "The lowest plasmon is taken as the first energy at which ε₁ rises through zero with an ε₂ under 2, or under 5 if that zero is sharp. The strongest peak of energy loss can lie far higher. Over 8 eV ε₁ often grazes zero, so the plasmon can be many eV wide, and another zero could have counted. Its energy hasn't been tested against measurement."], "structure": {"cell": {"a": 3.204, "c": 13.147}, "sites": [["Sc", "2g", 0, 0, 0.1232], ["Sc", "2g", 0, 0, 0.3696], ["Rh", "1c", 0.5, 0.5, 0], ["Rh", "2h", 0.5, 0.5, 0.2483], ["Pd", "1d", 0.5, 0.5, 0.5]], "relaxed_in": "r²SCAN", "starting_structure": "a guess, made by putting other elements into another crystal's structure, and relaxing or resizing it with learned potentials"}, "values": {"unscreened_plasma_energy_of_free_electrons_eV": 4.71, "least_unscreened_plasma_energy_over_polarisations_eV": 3.79, "polarisation_of_plasmon_and_onset": "along c", "lowest_plasmon_eV": 10.84, "interband_onset_eV": null, "reflectance_percent": {"450 nm": 28, "550 nm": 45, "633 nm": 56, "650 nm": 57}, "permittivity_at_633_nm": {"ε1": -5.0, "ε2": 10}, "dip_in_reflectance": {"wavelength_nm": 430, "reflectance_percent": 27}, "interband_ε2": {"0.5 eV": 92, "0.75 eV": 43, "1 eV": 24, "1.25 eV": 17, "1.5 eV": 14, "2 eV": 9.6, "3 eV": 6.1, "5 eV": 13}, "plasmonic_quality_−ε1/ε2_at_633_nm": 0.49, "colour_CIELAB": {"L*": 73, "a*": 7, "b*": 21, "C*": 22}, "sunlight_absorbed_by_an_opaque_piece_percent": 40, "daylight_through_a_10_nm_film_percent": 48, "width_of_hyperbolic_range_eV": 0.0, "absorption_of_a_small_sphere_in_water_um2_per_um3": {"400 to 700 nm": 24, "700 to 1350 nm": 6.2}, "mean_interband_ε2_from_800_to_2500_nm": 32}, "ground_state": {"method": "r²SCAN", "program": "dft", "energy_above_hull_meV_per_atom": 6, "magnetic_order": "none"}, "notes_on_the_results": {"notes": ["The free electrons' plasma energy is 4.71 eV (3.8 across c and 6.1 along c). The plasmon is given for light polarised along c, where the crystal conducts best. That polarisation's ε₁ first rises through zero at 2.44 eV, but with an ε₂ of 4.7 that is too damped to count as a plasmon. With such a loss a zero counts only if its width is under a fifth of its energy, and this one's width is 0.69 eV. The lowest zero that is sharp, or has little loss, is the plasmon at 10.84 eV.", "Up to 8 eV, the mean ε₂ of the transitions between bands has a local peak of 22 at 4.4 eV. For light polarised along c, the ε₂ of the transitions between bands is already over 1 at 0.3 eV, the lowest energy that is looked at, so no onset is given. A clear window, in which it stays under 1 just above the plasmon, is looked for only where the plasmon lies under 5 eV.", "At 633 nm, depending on the polarisation, it reflects 55% across c and 58% along c, a contrast of 3 points.", "Between 0.5 and 5 eV, a small sphere of it in water absorbs with its most prominent peak at 2.32 eV, where its cross-section for each volume is 35 μm² per μm³ and ε is −1.6 + 5.2i for the polarisation that absorbs most. The sphere's plasmon needs ε₁ near −3.5 and a small ε₂.", "From 4.47 eV to 4.56 eV, ε₁ is negative for one polarisation and positive for another. But to count as hyperbolic it has to be larger in size than ε₂ in both, and no such range is 0.05 eV wide. Within that stretch it comes nearest at 4.52 eV, where ε is −1.3 + 20i across c and 1.4 + 22i along c."]}, "run_times": {"this_property": ["r²SCAN single point with independent-particle optics (8 atoms, 484 k-points, 242-point k-mesh for the optics, 139 bands, k·p interpolation between the k-points): 2.0 min on 4 vCPUs (AMD EPYC)."]}}